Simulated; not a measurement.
{"formula": "Zr6AlP2", "space_group": "P-62m", "property": "Bader charges", "method": {"name": "r²SCAN, with Bader's analysis of the density", "program": "our DFT code", "known_error": "In our tests on over 100 crystals, our DFT code's and VASP's mean charges of an element differed by 0.01 e in the median, and by about 0.3 e at most, in perchlorates, where our DFT code's match a calculation with all the electrons."}, "notes": ["Sites are numbered by element in the order of the structure's list, and are given only where an element's atoms differ by 0.05 e or more.", "A Bader charge is not an oxidation state: in a salt it's usually smaller, and in an alloy it also counts how the atoms share the space.", "Our own script averages the atoms' charges, and gives any maximum of the density on a bond between two like atoms of a non-metal or metalloid to those atoms.", "Electrons between the atoms, as in an electride, count as an atom's unless the density has a maximum there."], "values": {"mean_charges_e": {"Zr": 0.92, "Al": -1.56, "P": -1.98}, "charges_of_unlike_sites_e": {"Zr1": 0.97, "Zr2": 0.87}, "mean_basin_volumes_Å3": {"Zr": 17.6, "Al": 21.5, "P": 24.4}}, "structure": {"cell": {"a": 7.258, "c": 3.861}, "sites": [["Zr", "3f", 0.4138, 0, 0], ["Zr", "3g", 0.7412, 0, 0.5], ["Al", "1a", 0, 0, 0], ["P", "2d", "1/3", "2/3", 0.5]], "relaxed_in": "r²SCAN", "starting_structure": "a calculated one from the Alexandria database"}, "ground_state": {"method": "r²SCAN", "program": "our DFT code", "energy_above_hull_meV_per_atom": 68, "magnetic_order": "none"}, "run_times": {"this_property": ["Our DFT code, r²SCAN single point with Bader charges (9 atoms, 637 k-points): 32 s on 4 vCPUs (AMD EPYC)."]}}